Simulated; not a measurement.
{"formula": "CaAlSiN3", "space_group": "Cc", "property": "relaxed structure and ground state", "method": {"name": "PBE", "program": "dft", "in_general": "The crystal is relaxed with density functional theory in a plane-wave PAW code, using PBE, a GGA functional, with spin. DFT starts from a learned potential's guess (PET-MAD or PET-OMat) where that lies near the starting structure, and from the starting structure too where the guess goes far. A few collinear magnetic orders are tried wherever a moment survives, and the relaxation keeps the starting symmetry unless such an order lowers it. All this is at 0 K, for perfectly ordered crystals, without zero-point energy, spin–orbit coupling, a Hubbard U or long-range dispersion forces.", "caveats": ["Al and Si are usually mixed on one site. Here they are ordered, in Cc."]}, "values": {"volume_Å3_per_atom": 11.93, "density_g_per_cm3": 3.18, "formation_energy_eV_per_atom": -1.285, "band_gap_eV": 3.39, "least_direct_gap_eV": 3.42, "magnetic_order": "none"}, "structure": {"cell": {"a": 9.919, "b": 5.691, "c": 5.073, "beta": 90.1}, "sites": [["Ca", "4a", 0, 0.1869, 0], ["Al", "4a", 0.1761, 0.3405, 0.4673], ["Si", "4a", 0.3281, 0.1573, 0.9723], ["N", "4a", -0.0053, 0.2508, 0.5084], ["N", "4a", 0.2152, 0.3595, 0.1032], ["N", "4a", 0.293, 0.1162, 0.6296]], "relaxed_in": "PBE", "starting_structure": "a guess, made by putting its elements into the structure of NaSi2N3 from the Materials Project", "before_relaxation": {"space_group": "Cc", "cell": {"a": 9.791, "b": 5.683, "c": 5.047, "beta": 90}, "sites": [["Ca", "4a", 0, 0.1641, 0], ["Al", "4a", 0.1707, 0.3461, 0.4715], ["Si", "4a", 0.3293, 0.1539, 0.9715], ["N", "4a", 0, 0.2733, 0.5141], ["N", "4a", 0.2191, 0.3747, 0.124], ["N", "4a", 0.2809, 0.1253, 0.624]]}}, "notes_on_the_results": {"notes": ["Relaxed CaAlSiN₃: space group Cc, 12 atoms in the primitive cell, 11.93 Å³ per atom, 3.18 g/cm³", "Neighbours: Ca has 5 N at 2.41 to 2.61 Å [1 more N at 3.20 Å]. Al has 4 N (2 at 1.88, 1 at 1.89 and 1 at 1.91 Å) [AlN₄ tetrahedron, angles 105 to 114°]. Si has 4 N (2 at 1.74, 1 at 1.78 and 1 at 1.79 Å) [SiN₄ tetrahedron, angles 106 to 114°]. N1 has 1 Si at 1.74 Å, 1 Al at 1.88 Å (Si–N–Al 144°) and 3 Ca (1 at 2.49, 1 at 2.52 and 1 at 2.61 Å). N2 has 1 Si at 1.74 Å, 2 Al at 1.88 and 1.89 Å and 1 Ca at 2.41 Å. N3 has 2 Si at 1.78 and 1.79 Å, 1 Al at 1.91 Å and 1 Ca at 2.43 Å. The shortest Ca–Al distance is 3.07 Å, Ca–Si 3.07 Å, Si–Si 3.10 Å, Al–Si 3.11 Å, Al–Al 3.12 Å and Ca–Ca 3.31 Å.", "Formation energy: −1.285 eV per atom, from fcc Ca (space group Fm-3m), fcc Al (space group Fm-3m), Si (space group Fd-3m) and N₂ molecules.", "Magnetism: no moments survive from a start with parallel spins.", "Band gap (PBE): 3.39 eV, indirect, from a point near k = (0, 0, 0.17) to Γ. At their nearest, the two edges' k-points lie 0.21 Å⁻¹ apart. The least direct gap is 3.42 eV, at Γ. Here k is in the reciprocal axes of the conventional cell."]}, "run_times": {"this_calculation": ["The learned potential PET-MAD, first guess at the structure, which DFT may not use (12 atoms): 11 s on 4 vCPUs (AMD EPYC).", "PBE single point, 2 runs (12 atoms): 7 s (72 k-points, spin-polarised) and 14 s (256 k-points) on 4 vCPUs (AMD EPYC).", "PBE relaxation (12 atoms, 72 k-points, 6 steps): 11 s on 4 vCPUs (AMD EPYC).", "PBE single point with band energies, 2 runs (12 atoms, 72 k-points): 6 s (bands at 15 k-points) and 16 s (bands at 122 k-points) on 4 vCPUs (AMD EPYC).", "Together these used 4.3 vCPU-minutes."]}}